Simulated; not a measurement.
{"formula": "Rb3CePu2Te6", "space_group": "C2/m", "property": "altermagnetism and spin splitting", "method": {"name": "r²SCAN+rVV10", "program": "dft", "known_error": "Its classing of a given order agreed with a second analysis for all 137 antiferromagnets in our tests, so it is as sure as the calculated order and structure."}, "notes": ["The values leave out spin–orbit coupling.", "The remaining notes are on the crystal's structure and ground state.", "r²SCAN leaves the 4f electron of trivalent Ce at the Fermi level, which can make an insulator a metal. A partly filled 4f shell has several states in r²SCAN, and a calculation can end in one that is up to 0.1 eV per atom above the lowest.", "A partly filled 5f shell has several states in r²SCAN, and a calculation can end in one that is up to 0.1 eV per atom above the lowest, with another gap and another ranking of the magnetic orders.", "The moments on plutonium are the spins alone, without the orbital moment, which opposes the spin and is usually as large or larger. The real moments on plutonium, and their order, may be quite different, or they may vanish. With five 5f electrons plutonium's real moment is about 1 μB at most, and with six it is zero, so a larger spin here doesn't mean a larger real moment.", "Spin–orbit coupling, which is left out, splits the 5f bands of plutonium, and may change the band gap markedly.", "Beside the open 4f shell of trivalent Ce, Eu or Yb, the gap in r²SCAN+rVV10 usually opens at the 4f levels, and was 4 to 8 times too narrow in our tests on five oxides.", "r²SCAN+rVV10 can choose the wrong magnetic order, or give one to a crystal that really has none."], "values": {"is_altermagnet": false, "largest_spin_moment_within_a_sphere_μB": 4.98}, "structure": {"cell": {"a": 8.032, "b": 13.89, "c": 8.794, "beta": 107.66}, "sites": [["Rb", "2a", 0, 0, 0], ["Rb", "4g", 0, 0.3345, 0], ["Ce", "2d", 0, 0.5, 0.5], ["Pu", "4h", 0, 0.1668, 0.5], ["Te", "4i", 0.2313, 0, 0.7049], ["Te", "8j", 0.2371, 0.3314, 0.7054]], "relaxed_in": "r²SCAN+rVV10", "starting_structure": "a calculated one from the Alexandria database"}, "ground_state": {"method": "r²SCAN+rVV10", "program": "dft", "energy_above_hull_meV_per_atom": 0, "magnetic_order": "antiferromagnetic"}, "notes_on_the_results": {"notes": ["In the calculated order, Pu spins are opposed in 1/3 of the Pu–Pu pairs at 4.63 Å. In the calculated order, Ce spins are opposed in 2/3 of the Ce–Ce pairs at 8.03 Å and in none at 8.79 Å. The real crystal's pattern can be another.", "It isn't an altermagnet, since a translation takes one spin's atoms to the other's, which makes the two spins' bands the same at every k-point. None of the orders that were searched is one."]}}